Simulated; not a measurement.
{"formula": "Mn2Pd2Au3", "space_group": "C2/m", "property": "magnetic ground state among collinear orders", "method": {"name": "r²SCAN", "program": "dft", "known_error": "On metals of V to Ni other than oxides and halides in our tests, it told rightly whether a magnet has a net moment or is an antiferromagnet in 82 of 96, made strong magnets' net moments 14% too large on average, and gave moments to 13 of 22 that have no magnetic order. Its competing phases and elements may have used any of our builds. Put on one zero, their energies agreed within 0.13 meV per atom in nine of ten, but about one magnetic run in fifty ended in another state."}, "notes": ["The moments are spins alone, and a site's is that within a sphere whose radius is about 0.4 of its atom's shortest bond.", "A label such as Au1 counts that element's sites, in the structure's order.", "The values with spin–orbit coupling rest on a further run, with no atom moved and the spins started along c. All the others leave it out.", "Plain r²SCAN's moments in the antiferromagnetic metals that we tested were about right where the measured ones are large, but 1 to 2 μB too high where those are about 2 μB or less. Plain r²SCAN also gives moments, small or large, to many metals that have no magnetic order."], "caution": "Some of these results are doubtful; see the notes after them.", "structure": {"cell": {"a": 8.919, "b": 3.922, "c": 6.495, "beta": 99.06}, "sites": [["Mn", "4i", 0.4216, 0, 0.2736], ["Pd", "4i", 0.2831, 0, 0.8563], ["Au", "2a", 0, 0, 0], ["Au", "4i", 0.1385, 0, 0.4264]], "relaxed_in": "r²SCAN", "starting_structure": "a calculated one from the Alexandria database"}, "values": {"magnetic_order": "antiferromagnetic", "kind_of_order_is_decided_in_this_method": true, "net_moment_μB_per_formula_unit": 0.0, "site_moments_μB": {"Mn": [4.21, -4.21], "Au1": [0.08, -0.08]}, "with_spin_orbit": {"sizes_of_spin_moments_μB": {"Mn": 4.21}}, "without_it_on_the_same_k_points": {"sizes_of_spin_moments_μB": {"Mn": 4.21}}, "list_of_orders_from_another_structure_or_filling": [{"order": "the ground state's order (spins opposed in all of the Mn–Mn pairs at 3.13 Å, half at 4.25 Å and all at 4.47 Å)", "energy_meV_per_magnetic_atom": -24}, {"order": "spins opposed in none of the Mn–Mn pairs at 3.13 Å, half at 4.25 Å and all at 4.47 Å", "energy_meV_per_magnetic_atom": -12.3}, {"order": "spins opposed in all of the Mn–Mn pairs at 3.13 Å, none at 4.25 Å and none at 4.47 Å", "energy_meV_per_magnetic_atom": -9.7}, {"order": "spins opposed in all of the Mn–Mn pairs at 3.13 Å, half at 4.25 Å and none at 4.47 Å", "energy_meV_per_magnetic_atom": -1.8}, {"order": "parallel spins", "energy_meV_per_magnetic_atom": 0}]}, "ground_state": {"method": "r²SCAN", "program": "dft", "energy_above_hull_meV_per_atom": 26}, "notes_on_the_results": {"notes": ["By their coarse meshes of k-points, the list's energies can be several meV off.", "The runs in the list of orders had another structure, spin state or filling of the orbitals than the ground state, so their energies don't measure the coupling of its spins.", "The crystal's relaxation moved far from the starting structure.", "Spins are opposed in all of the Mn–Mn pairs at 3.05 Å and in none at 3.92 Å.", "This is the lowest state found from 12 collinear starts. The list's distances and energies, per Mn, are from rougher runs with fewer k-points, on the structure to which parallel spins first relaxed. With the two compared states relaxed and with the full k-points, this state lies 16.7 meV per Mn below parallel spins. The list leaves out further states, from +0.5 up.", "Parallel spins gain 216 meV per Mn by a distortion that changes the crystal's symmetry, to which an opposed order led, and the comparison allows for that."]}}